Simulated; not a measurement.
{"formula": "Ba2LaSbO6", "space_group": "C2/m", "property": "spin–orbit splittings at the band edges", "method": {"name": "r²SCAN with spin–orbit coupling", "program": "dft", "known_error": "In our tests on 11 semiconductors with no atom heavier than tellurium, r²SCAN's split-off energies were typically 5% under the measured ones (in Carrier and Wei, arXiv:cond-mat/0403409), while its gaps are usually too narrow, and its spin splittings have had only one test against measurement (Sakano et al., arXiv:1205.3005)."}, "notes": ["The bands, and so the gap, were made self-consistent with spin–orbit coupling, with no atom moved.", "The crystal has an inversion, which with time reversal keeps every level twofold, so no band's spins are split.", "Coordinates of k are in the reciprocal axes of the conventional cell.", "The remaining notes are on the crystal's structure and ground state.", "The gap in r²SCAN is typically 20 to 30% too narrow, by our tests."], "values": {"r²SCAN_gap_without_the_coupling_eV": 4.79, "r²SCAN_gap_with_the_coupling_eV": 4.8, "valence_top_at": "zone-boundary point k = (0.5, 0.5, −0.5)", "conduction_bottom_at": "zone-boundary point k = (1, 0, 0)", "valence_spin_splitting_meV": 0, "valence_spin_splitting_coefficient_α_eV_Å": 0, "conduction_spin_splitting_meV": 0, "conduction_spin_splitting_coefficient_α_eV_Å": 0}, "structure": {"cell": {"a": 10.554, "b": 6.095, "c": 6.152, "beta": 125.24}, "sites": [["Ba", "4i", 0.2481, 0, 0.7441], ["La", "2a", 0, 0, 0], ["Sb", "2d", 0, 0.5, 0.5], ["O", "4i", 0.2721, 0, 0.2139], ["O", "8j", 0.0312, 0.2689, 0.3045]], "relaxed_in": "r²SCAN", "starting_structure": "a guess, made by putting other elements into a known structure and scaling its cell"}, "ground_state": {"method": "r²SCAN", "program": "dft", "energy_above_hull_meV_per_atom": 0, "magnetic_order": "none"}, "notes_on_the_results": {"notes": ["Without the coupling, neither edge is a threefold level that lies clear of the other bands, so no split-off energy is given.", "The remaining notes are on the crystal's structure and ground state.", "The crystal's relaxation began in space group P2_1/c with 20 atoms in the primitive cell, and ended within 0.03 Å of the higher symmetry of space group C2/m."]}, "run_times": {"this_property": ["r²SCAN+SOC single point with band energies (10 atoms, 60 k-points, with a search for the band edges over many further k-points): 16 s on 16 vCPUs (Intel Xeon)."]}}